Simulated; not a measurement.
{"material": "amorphous Si₉₅Ti₅ oxide", "nominal_atomic_percent": {"O": 66.67, "Si": 31.67, "Ti": 1.67}, "how_its_cells_were_made": "The learned potential PET-MAD-S 1.6 cooled 6 melts of about 99 atoms (starting temperature 4300 to 4500 K) at 95 to 99 K/ps, with its pressure corrected to DFT's, to 45% of their starting temperature, and then to 300 K in a few ps. VASP, in r²SCAN+rVV10 without spin, then relaxed each glass's atoms and volume at 0 K. Springs kept the hot anions from pairing. So fast a quench leaves more disorder than a real glass has, and the composition may really crystallise or unmix.", "cells": 6, "density": {"method": "The volume that VASP's r²SCAN+rVV10 gave after the learned potential's quench.", "known_error": "It was 4% from the measured density (root mean square) in 45 oxide glasses and dense films.", "caution": "Some of these results are doubtful; see the notes after them.", "g_per_cm3": 2.24, "notes_on_the_results": {"caution": ["In cells 3 and 5, 9.9 to 10% of the volume lies over 2.2 Å from any atom, where another cell of this glass has 4%. Such holes can put the density, the conductivity and the dielectric constants far under a dense film's."]}}, "thermal_conductivity": {"method": "Calculated by the harmonic theory of Allen and Feldman, in r²SCAN+rVV10 without spin, by our plane-wave PAW DFT code. That relaxed each cell's atoms again at its volume, to 0.003 eV/Å, and found its force constants by perturbation theory, at 500 eV and Γ. They were interpolated to 4×4×4 wavevectors, with the long-ranged forces of the Born charges. A mode's diffusivity sums its couplings to the others by the heat flux, and we gave that sum's delta function a Gaussian's standard deviation of 1.5 meV, which is four spacings of the lower half of the modes. The modes have Bose–Einstein statistics, and the structure is frozen at every temperature. Anharmonicity, the long free paths of sound waves, any electrons' heat and a film's interfaces are left out.", "known_error": "It usually reads low, and it failed its check on films. For about 55 bulk oxide glasses at room temperature, it gave a median 0.8 of the measured value, and 0.65 to 1.1 for eight in ten. About a quarter of those were measured as diffusivities, which we multiplied by our own heat capacities. For 19 oxide and nitride films the median was 0.8 too, but that range was 0.5 to 1.6, and it predicted the changes between one laboratory's films no better than assuming none. In–Zn and In–Ga–Zn oxides read 0.45 to 0.75, and no oxide of Hf or Zr could be checked. Other temperatures are nearly unchecked, and the cold values can be much lower still, as Si₃N₄'s was at 100 K.", "numerical_tests": "In tests on three to fourteen oxide cells each, other k-points, a higher cutoff or HSE06 moved the value at 300 K by under 2%. Twice the atoms moved Al₂O₃'s by 2%, and SiO₂'s by −1 ± 8%. VASP's force constants, with our own sum, agreed within 3% in two cells.", "at_300_k_w_per_m_k": 0.935, "its_standard_error_over_the_cells": 0.03, "by_cell_at_300_k_w_per_m_k": {"1": 0.863, "2": 1.03, "3": 0.901, "4": 0.994, "5": 0.881, "6": 0.943}, "thermal_diffusivity_at_300_k_mm2_per_s": 0.574, "by_temperature_w_per_m_k": {"100 K": 0.469, "150 K": 0.651, "200 K": 0.776, "250 K": 0.867, "300 K": 0.935, "400 K": 1.03, "500 K": 1.09, "600 K": 1.13}}, "minimum_thermal_conductivity": {"method": "Cahill and Pohl's formula, for comparison, with the speeds of sound from Voigt's averages of VASP's r²SCAN+rVV10 elastic constants. For those a learned potential proposed how the ions follow a strain.", "known_error": "For about 75 oxides and nitrides, the value at 300 K was a median 1.0 times the measured one, and 0.7 to 1.6 for eight in ten. Such cells' Young's moduli average about a fifth under the measured ones, so the speeds are probably a tenth low.", "longitudinal_and_transverse_speeds_km_per_s": [5.79, 3.52], "at_300_k_w_per_m_k": 1.0, "at_high_temperature_w_per_m_k": 1.2}, "thermodynamics": {"method": "Our harmonic sums over the same r²SCAN+rVV10 modes of our DFT code, at constant volume.", "known_error": "They weren't checked against measurements. They leave out anharmonicity, expansion, the glass transition and the configurational entropy.", "heat_capacity_j_per_g_k": {"100 K": 0.259, "150 K": 0.407, "200 K": 0.532, "250 K": 0.638, "300 K": 0.727, "400 K": 0.864, "500 K": 0.958, "600 K": 1.02}, "vibrational_entropy_at_300_k_j_per_k_and_mole_of_atoms": 14.1, "zero_point_energy_mev_per_atom": 104.0}, "vibrations": {"method": "Our sums over the same harmonic r²SCAN+rVV10 modes and Allen–Feldman diffusivities of our DFT code, with the cells pooled. A participation ratio is 1 where all atoms share a mode's energy equally.", "known_error": "They weren't checked against measurements. In four cells of various glasses, VASP's wavenumbers agreed within about 5 cm⁻¹ (root mean square). So small a cell describes the lowest band poorly, and overstates a localised mode's participation ratio.", "columns": ["per cent of the modes", "their mean diffusivity in mm²/s", "per cent of the conductivity at 300 K", "their mean participation ratio at Γ", "per cent of the infrared intensity at Γ, by the Born charges of every cell"], "by_wavenumber_per_cm": {"0 to 100": [6.1, 1.011, 18.0, 0.51, 0.0], "100 to 200": [11.3, 0.876, 27.7, 0.52, 0.2], "200 to 300": [11.8, 0.678, 20.9, 0.49, 0.8], "300 to 400": [13.5, 0.484, 15.2, 0.5, 3.4], "400 to 500": [11.9, 0.33, 8.0, 0.46, 11.4], "500 to 600": [5.1, 0.289, 2.5, 0.4, 2.3], "600 to 700": [4.7, 0.373, 2.4, 0.37, 2.6], "700 to 800": [6.4, 0.329, 2.3, 0.32, 4.1], "800 to 900": [7.2, 0.167, 1.1, 0.24, 5.4], "900 to 1000": [4.0, 0.082, 0.2, 0.09, 17.3], "1000 to 1100": [8.1, 0.166, 0.6, 0.21, 37.2], "1100 to 1200": [7.1, 0.266, 0.7, 0.23, 11.8], "1200 to 1300": [2.8, 0.226, 0.2, 0.12, 3.3], "1300 to 1400": [0.1, 0.022, 0.0, 0.02, 0.1]}}, "dielectric_response": {"method": "Perturbation theory in r²SCAN+rVV10 by our DFT code, on a shifted 2×2×2 mesh, with the ions' part from the harmonic modes at Γ. One soft mode can dominate that part in a cell, so these are medians over every cell.", "known_error": "These weren't themselves checked against measurements. In 356 oxide cells both constants were a median 2% above those of a method in VASP, whose static constant erred by about 25% against measured oxides. That one was 1.6 to 1.8 times too high for five of nine films with much La or Zr, and only 0.4 to 0.6 of the four highest measured constants, those of Nb₂O₅, SrTa₂O₆, LaLuO₃ and a bismuth borate.", "electronic_dielectric_constant": 2.19, "static_dielectric_constant": 3.99, "mean_born_charges_e": {"O": -1.63, "Si": 3.25, "Ti": 3.6}}, "run_times": ["r²SCAN+rVV10 relaxation, perturbation theory with a field and Allen–Feldman sums in our DFT code, 6 runs (99 atoms): 437 to 777 s each on 16 vCPUs (AMD EPYC)."]}